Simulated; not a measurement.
{"formula": "TiCo5Al4", "space_group": "P4/mmm", "property": "magnetic ground state among collinear orders", "method": {"name": "r²SCAN", "program": "dft", "known_error": "On metals of V to Ni other than oxides and halides in our tests, it told rightly whether a magnet has a net moment or is an antiferromagnet in 82 of 96, made strong magnets' net moments 14% too large on average, and gave moments to 13 of 22 that have no magnetic order. Its competing phases and elements may have used any of our builds. Put on one zero, their energies agreed within 0.13 meV per atom in nine of ten, but about one magnetic run in fifty ended in another state."}, "notes": ["The moments are spins alone, and a site's is that within a sphere whose radius is about 0.4 of its atom's shortest bond.", "A label such as Co1 counts that element's sites, in the structure's order.", "r²SCAN puts the magnetic metals Cr, Fe and Co too low in energy beside many of their compounds, so one that has been made can seem unstable, most of all where that element is among its competing phases.", "Plain r²SCAN's moments in the antiferromagnetic metals that we tested were about right where the measured ones are large, but 1 to 2 μB too high where those are about 2 μB or less. Plain r²SCAN also gives moments, small or large, to many metals that have no magnetic order."], "caution": "Some of these results are doubtful; see the notes after them.", "structure": {"cell": {"a": 2.859, "c": 14.413}, "sites": [["Ti", "1a", 0, 0, 0], ["Co", "1d", 0.5, 0.5, 0.5], ["Co", "2h", 0.5, 0.5, 0.1034], ["Co", "2h", 0.5, 0.5, 0.3042], ["Al", "2g", 0, 0, 0.2064], ["Al", "2g", 0, 0, 0.4023]], "relaxed_in": "r²SCAN", "starting_structure": "a calculated one from the Alexandria database"}, "values": {"magnetic_order": "antiferromagnetic", "kind_of_order_is_decided_in_this_method": true, "net_moment_μB_per_formula_unit": 0.0, "site_moments_μB": {"Co1": [0.51, -0.51], "Co2": [1.0, -1.0], "Co3": [0.65, -0.65]}, "list_of_orders": [{"order": "the ground state's order (spins opposed in none of the Co1–Co3 pairs at 2.81 Å, half of the Co1–Co1 pairs at 2.85 Å, half of the Co2–Co2 pairs at 2.85 Å and none of the Co3–Co3 pairs at 5.63 Å)", "energy_meV_per_magnetic_atom": -12.1}, {"order": "spins opposed in half of the Co2–Co2 pairs at 2.85 Å and all of the Co3–Co3 pairs at 5.63 Å (0.7 to 1.0 μB on only 4/5 of the Co)", "energy_meV_per_magnetic_atom": -8.0}, {"order": "parallel spins (0.5 to 0.9 μB on only 4/5 of the Co)", "energy_meV_per_magnetic_atom": 0}, {"order": "spins opposed in all of the Co1–Co3 pairs at 2.81 Å, none of the Co1–Co1 pairs at 2.85 Å, none of the Co2–Co2 pairs at 2.85 Å and none of the Co3–Co3 pairs at 5.63 Å", "energy_meV_per_magnetic_atom": 12.0}]}, "ground_state": {"method": "r²SCAN", "program": "dft", "energy_above_hull_meV_per_atom": 51}, "notes_on_the_results": {"notes": ["By their coarse meshes of k-points, the list's energies can be several meV off.", "Spins are parallel out to 2.82 Å, and opposed in half of the Co1–Co1 pairs at 2.86 Å and in half of the Co2–Co2 pairs at 2.86 Å. The spins form alternating (100) layers, 2.9 Å apart.", "This is the lowest state found from 26 collinear starts. The list's distances and energies, per Co, are from rougher runs with fewer k-points, on the structure relaxed from parallel spins. With the two compared states relaxed and with the full k-points, this state lies 18.3 meV per Co below parallel spins. The list leaves out further states, from +2.1 up.", "In its magnetic order, a distortion strains the crystal by up to 1.4%, which is averaged out in the structure that is given."]}}